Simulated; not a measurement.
{"formula": "Ca5Au10Cd2", "space_group": "Cmce", "property": "relaxed structure and formation energy", "method": {"name": "r²SCAN", "program": "dft", "known_error": "On alloys and other crystals with few anions or none in our tests, it missed measured formation enthalpies by 0.05 eV per atom and volumes by 1.5% on average. Its competing phases and elements may have used any of our builds. Put on one zero, their energies agreed within 0.13 meV per atom in nine of ten, but about one magnetic run in fifty ended in another state."}, "notes": ["A learned potential took the relaxation's first steps, and DFT finished it. No distortion of lower symmetry was looked for, except any that an order of spins or orbitals brings, so the crystal may be unstable against one.", "The values with spin–orbit coupling rest on a further run, with no atom moved. All the others leave it out.", "The hull is built from a list of measured and predicted phases of these elements, in the same method. Most of those were relaxed by a learned potential and then loosely by DFT, which in a few left the potential's cell as it was.", "In our tests the cohesive energies of 22 transition metals missed by 0.4 eV per atom on average, and a compound carries its elements' errors in proportion.", "The states at the Fermi level are averaged over about 0.1 eV.", "A label such as Ca1 counts that element's sites, in the structure's order.", "The formation energy is relative to fcc Ca, fcc Au and hcp Cd.", "Our list of phases has no other structure of this formula, so none was compared."], "values": {"formation_energy_eV_per_atom": -0.708, "energy_above_hull_meV_per_atom": 0, "cohesive_energy_eV_per_atom": 3.46, "band_gap_eV": 0.0, "states_at_fermi_level_per_eV_per_atom": 0.23, "unenhanced_sommerfeld_coefficient_mJ_per_K2_per_mol_of_atoms": 0.55, "density_g_per_cm3": 10.97, "volume_Å3_per_atom": 21.33, "magnetic_order": "none", "formation_energy_with_spin_orbit_eV_per_atom": -0.702, "band_gap_with_spin_orbit_eV": 0.0, "states_at_fermi_level_with_spin_orbit_per_eV_per_atom": 0.25, "dimensions_of_bonding": 3, "is_polar": false, "nearest_neighbours_Å": {"Au–Cd": 2.85, "Au–Au": 2.86, "Ca–Au": 2.95}, "neighbours": {"Ca1": "8 Au (4 at 2.95 and 4 at 2.98 Å) and 4 Ca (2 at 3.65 and 2 at 3.74 Å)", "Ca2": "10 Au at 3.02 to 3.11 Å and 2 Cd at 3.47 Å", "Ca3": "11 Au at 2.95 to 3.59 Å, 2 Cd at 3.53 Å and 2 Ca at 3.65 and 3.74 Å", "Au1": "5 Au (1 at 2.86, 2 at 2.90 and 2 at 2.91 Å) and 5 Ca (1 at 2.95, 2 at 3.09 and 2 at 3.18 Å)", "Au2": "4 Au at 2.91 to 3.23 Å, 2 Cd at 2.95 and 2.97 Å and 5 Ca at 2.98 to 3.44 Å", "Au3": "2 Cd at 2.85 and 3.14 Å, 4 Au at 2.90 to 3.23 Å and 5 Ca (4 at 2.95 to 3.12 and 1 at 3.59 Å)", "Cd": "8 Au at 2.85 to 3.14 Å and 4 Ca (2 at 3.47 and 2 at 3.53 Å)"}, "lowest_mixture_of_other_formulas": [{"formula": "Ca4Au10Cd3", "space_group": "Cmce", "share_of_atoms": 0.429, "formation_energy_eV_per_atom": -0.637, "structure_is_by_analogy": true}, {"formula": "Ca3Au5", "space_group": "P-62m", "share_of_atoms": 0.403, "formation_energy_eV_per_atom": -0.8, "structure_is_from": "Alexandria"}, {"formula": "CaAu2Cd", "space_group": "P6_3/mmc", "share_of_atoms": 0.168, "formation_energy_eV_per_atom": -0.631, "structure_is_by_analogy": true}], "energy_above_that_mixture_meV_per_atom": -7}, "structure": {"cell": {"a": 13.914, "b": 10.155, "c": 10.266}, "sites": [["Ca", "4a", 0, 0, 0], ["Ca", "8d", 0.3029, 0, 0], ["Ca", "8f", 0, 0.1925, 0.2998], ["Au", "8f", 0, 0.1023, 0.5959], ["Au", "16g", 0.1448, 0.0336, 0.7889], ["Au", "16g", 0.1453, 0.2118, 0.0116], ["Cd", "8e", 0.25, 0.2177, 0.25]], "relaxed_in": "r²SCAN", "before_relaxation": {"source": "a calculated one from the Open Quantum Materials Database", "space_group": "Cmce", "cell": {"a": 14.03, "b": 10.278, "c": 10.387}, "sites": [["Ca", "4a", 0, 0, 0], ["Ca", "8d", 0.3018, 0, 0], ["Ca", "8f", 0, 0.194, 0.2996], ["Au", "8f", 0, 0.101, 0.5962], ["Au", "16g", 0.1444, 0.0308, 0.7886], ["Au", "16g", 0.1442, 0.2122, 0.0116], ["Cd", "8e", 0.25, 0.2204, 0.25]]}}, "notes_on_the_results": {"notes": ["The relaxed crystal is itself among the listed phases, one from OQMD.", "No lower state came from starting with parallel spins."]}, "run_times": {"relaxation_and_ground_state": ["The learned potential PET-MAD, first guess at the structure, which DFT may not use (34 atoms): 9 s on 4 vCPUs (AMD EPYC).", "r²SCAN single point, 5 runs (34 atoms): from 7 s (48 k-points, light settings) to 41 s (48 k-points, spin-polarised, light settings) on 16 vCPUs, summing to 1.9 min.", "r²SCAN relaxation, 2 runs (34 atoms, 4 steps): 21 s (60 k-points) and 81 s (128 k-points) on 16 vCPUs.", "r²SCAN single point with band energies (34 atoms, 60 k-points, bands at 76 k-points): 1.9 min on 16 vCPUs (AMD EPYC).", "r²SCAN single point with density of states (34 atoms, 32 k-points, 256-point k-mesh for the density of states): 26 s on 16 vCPUs (AMD EPYC).", "r²SCAN+SOC single point with density of states (34 atoms, 32 k-points, 256-point k-mesh for the density of states): 5.5 min on 16 vCPUs (Intel Xeon).", "Together these used 3.1 vCPU-hours."]}}